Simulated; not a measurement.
{"formula": "Ag3Au", "space_group": "Pm-3m", "property": "relaxed structure and formation energy", "method": {"name": "r²SCAN", "program": "dft", "known_error": "On alloys and other crystals with few anions or none in our tests, it missed measured formation enthalpies by 0.05 eV per atom and volumes by 1.5% on average. Its competing phases and elements may have used any of our builds. Put on one zero, their energies agreed within 0.13 meV per atom in nine of ten, but about one magnetic run in fifty ended in another state."}, "notes": ["A learned potential took the relaxation's first steps, and DFT finished it. No distortion of lower symmetry was looked for, except any that an order of spins or orbitals brings, so the crystal may be unstable against one.", "The values with spin–orbit coupling rest on a further run, with no atom moved. All the others leave it out.", "The hull is built from a list of measured and predicted phases of these elements, in the same method. Most of those were relaxed by a learned potential and then loosely by DFT, which in a few left the potential's cell as it was.", "In our tests the cohesive energies of 22 transition metals missed by 0.4 eV per atom on average, and a compound carries its elements' errors in proportion.", "The states at the Fermi level are averaged over about 0.1 eV.", "The formation energy is relative to fcc Ag and fcc Au.", "The relaxed crystal is itself among the listed phases, one from the Materials Project."], "caution": "Some of these results are doubtful; see the notes after them.", "values": {"formation_energy_eV_per_atom": -0.059, "energy_above_hull_meV_per_atom": 0, "cohesive_energy_eV_per_atom": 3.07, "band_gap_eV": 0.0, "states_at_fermi_level_per_eV_per_atom": 0.25, "unenhanced_sommerfeld_coefficient_mJ_per_K2_per_mol_of_atoms": 0.59, "density_g_per_cm3": 12.48, "volume_Å3_per_atom": 17.32, "magnetic_order": "none", "formation_energy_with_spin_orbit_eV_per_atom": -0.058, "band_gap_with_spin_orbit_eV": 0.0, "states_at_fermi_level_with_spin_orbit_per_eV_per_atom": 0.26, "dimensions_of_bonding": 3, "is_polar": false, "nearest_neighbours_Å": {"Ag–Ag": 2.9, "Ag–Au": 2.9}, "neighbours": {"Ag": "8 Ag at 2.90 Å and 4 Au at 2.90 Å [cuboctahedron]", "Au": "12 Ag at 2.90 Å [cuboctahedron]"}, "lowest_mixture_of_other_formulas": [{"formula": "Ag8Au3", "space_group": "C2/m", "share_of_atoms": 0.859, "formation_energy_eV_per_atom": -0.059, "structure_is_from": "Alexandria"}, {"formula": "Ag8Au", "space_group": "I4/mmm", "share_of_atoms": 0.141, "formation_energy_eV_per_atom": -0.03, "structure_is_from": "Alexandria"}], "energy_above_that_mixture_meV_per_atom": -4}, "structure": {"cell": {"a": 4.107}, "sites": [["Ag", "3c", 0, 0.5, 0.5], ["Au", "1a", 0, 0, 0]], "relaxed_in": "r²SCAN", "before_relaxation": {"source": "a calculated one from the Materials Project", "space_group": "Pm-3m", "cell": {"a": 4.111}, "sites": [["Ag", "3c", 0, 0.5, 0.5], ["Au", "1a", 0, 0, 0]]}}, "notes_on_the_results": {"notes": ["Another structure of this formula, one from the Materials Project in space group I4/mmm, lies 2 meV per atom above the crystal, which counts as a tie, and has nearly the same volume.", "No lower state came from starting with parallel spins."]}, "run_times": {"relaxation_and_ground_state": ["The learned potential PET-MAD, first guess at the structure, which DFT may not use (4 atoms): 15 s on 4 vCPUs (AMD EPYC).", "r²SCAN single point, 4 runs (4 atoms): from 3 s (500 k-points, light settings) to 7 s (128 k-points, spin-polarised) on 4 vCPUs (Intel Xeon), summing to 18 s.", "r²SCAN relaxation, 2 runs (4 atoms): 5 s (9×9×9 k-mesh, 5 steps) and 9 s (3,456 k-points, 4 steps) on 4 vCPUs (Intel Xeon 6975P-C).", "r²SCAN single point with band energies (4 atoms, 686 k-points, bands at 118 k-points): 7 s on 4 vCPUs (Intel Xeon 6975P-C).", "r²SCAN single point with density of states (4 atoms, 2,048 k-points): 10 s on 4 vCPUs (Intel Xeon Platinum 8488C).", "r²SCAN+SOC single point with density of states (4 atoms, 2,048 k-points): 12 s on 4 vCPUs (AMD EPYC 9R45).", "Together these used 5.1 vCPU-minutes."]}}